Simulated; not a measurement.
{"formula": "Mn3Ga", "space_group": "P6_3/mmc", "property": "shifts of the vibrations at Γ with pressure", "method": {"name": "harmonic modes at Γ, from force constants by displacements in r²SCAN, in cells with 2% less and more volume, with the shape and atoms relaxed, in the same magnetic order", "program": "The DFT code, with our own scripts for the modes and their slopes", "known_error": "In our only test on a metal, Sb, the slope was nearly twice the measured one, while in 14 insulators without moments, half of 62 measured slopes, all under 10 cm⁻¹ per GPa, were met within 0.4."}, "notes": ["A Grüneisen parameter is −d ln ν/d ln V, and a slope is that times the frequency over the bulk modulus, both at zero pressure and 0 K.", "In our tests, two codes' Grüneisen parameters differed by up to 0.15 for lines above 170 cm⁻¹, and mostly by up to 0.4 for those from 90 to 150, and none under 90 was compared. For a line near 90 cm⁻¹ that pressure softens fast, they were −5.9 and −4.4.", "The magnetic order lowers the symmetry, and so splits some lines. Their means are given.", "The k-points can move a metal's low modes far: in our tests a denser mesh raised one by half in one metal, and made a large imaginary one real in another.", "The remaining notes are on the crystal's structure and ground state.", "A real form can lie above another if it is made at high pressure or temperature. DFT can also misrank two forms, as r²SCAN puts rutile above anatase, and hcp Co above bcc.", "r²SCAN can give a metal moments that are too large, or that the real one lacks, and can choose the wrong order.", "r²SCAN's large moments on Mn made several metals' volumes over 5% too large in our tests."], "caution": "Some of these results are doubtful; see the notes after them.", "structure": {"cell": {"a": 5.526, "c": 4.393}, "sites": [["Mn", "6h", 0.8334, 0.6668, 0.25], ["Ga", "2c", "1/3", "2/3", 0.25]], "relaxed_in": "r²SCAN", "starting_structure": "a calculated one from the Materials Project"}, "values": {"highest_mode_slope_cm-1_per_GPa": 4.7, "highest_mode_gruneisen_parameter": 1.56, "least_gruneisen_parameter_of_modes_from_50_cm-1": 1.0, "modes": [{"frequency_cm-1": 119, "symmetry": "E2g", "allowed_in": "Raman", "gruneisen_parameter": 1.1, "slope_cm-1_per_GPa": 1.5, "kinetic_energy_and_motion": "Mn 79%, Ga 21%"}, {"frequency_cm-1": 122, "symmetry": "A2g", "allowed_in": "neither Raman nor infrared", "gruneisen_parameter": 2.4, "slope_cm-1_per_GPa": 3.5, "kinetic_energy_and_motion": "Mn 100%"}, {"frequency_cm-1": 129, "symmetry": "E2g", "allowed_in": "Raman", "gruneisen_parameter": 1.0, "slope_cm-1_per_GPa": 1.6, "kinetic_energy_and_motion": "Mn 56%, Ga 44%"}, {"frequency_cm-1": 143, "symmetry": "B1g", "allowed_in": "neither Raman nor infrared", "gruneisen_parameter": 1.1, "slope_cm-1_per_GPa": 1.9, "kinetic_energy_and_motion": "Ga 74%, Mn 26%"}, {"frequency_cm-1": 153, "symmetry": "E1g", "allowed_in": "Raman", "gruneisen_parameter": 1.5, "slope_cm-1_per_GPa": 2.8, "kinetic_energy_and_motion": "Mn 100%"}, {"frequency_cm-1": 174, "symmetry": "E1u", "allowed_in": "infrared", "gruneisen_parameter": 1.48, "slope_cm-1_per_GPa": 3.0, "kinetic_energy_and_motion": "Ga 53%, Mn 47%"}, {"frequency_cm-1": 187, "symmetry": "B1u", "allowed_in": "neither Raman nor infrared", "gruneisen_parameter": 1.58, "slope_cm-1_per_GPa": 3.5, "kinetic_energy_and_motion": "Mn 100%"}, {"frequency_cm-1": 198, "symmetry": "A2u", "allowed_in": "infrared", "gruneisen_parameter": 1.67, "slope_cm-1_per_GPa": 3.9, "kinetic_energy_and_motion": "Ga 70%, Mn 30%"}, {"frequency_cm-1": 206, "symmetry": "E1u", "allowed_in": "infrared", "gruneisen_parameter": 1.85, "slope_cm-1_per_GPa": 4.5, "kinetic_energy_and_motion": "Mn 83%, Ga 17%"}, {"frequency_cm-1": 208, "symmetry": "E2u", "allowed_in": "neither Raman nor infrared", "gruneisen_parameter": 1.36, "slope_cm-1_per_GPa": 3.4, "kinetic_energy_and_motion": "Mn 100%"}, {"frequency_cm-1": 209, "symmetry": "B2u", "allowed_in": "neither Raman nor infrared", "gruneisen_parameter": 1.42, "slope_cm-1_per_GPa": 3.5, "kinetic_energy_and_motion": "Mn 100%"}, {"frequency_cm-1": 224, "symmetry": "E2g", "allowed_in": "Raman", "gruneisen_parameter": 1.92, "slope_cm-1_per_GPa": 5.1, "kinetic_energy_and_motion": "Mn 64%, Ga 36%"}, {"frequency_cm-1": 232, "symmetry": "A1g", "allowed_in": "Raman", "gruneisen_parameter": 1.64, "slope_cm-1_per_GPa": 4.5, "kinetic_energy_and_motion": "Mn 100%"}, {"frequency_cm-1": 253, "symmetry": "B1g", "allowed_in": "neither Raman nor infrared", "gruneisen_parameter": 1.56, "slope_cm-1_per_GPa": 4.7, "kinetic_energy_and_motion": "Mn 74%, Ga 26%"}], "bulk_modulus_GPa": 84, "percent_change_of_axes_for_1_percent_of_volume": {"a": 0.36, "c": 0.29}}, "ground_state": {"method": "r²SCAN", "program": "dft", "energy_above_hull_meV_per_atom": 19, "magnetic_order": "ferrimagnetic"}, "notes_on_the_results": {"notes": ["If it's really a metal, free electrons largely hide the infrared lines.", "A separate calculation of its harmonic spectrum, by frozen waves, found no imaginary mode at its own wavevectors.", "The remaining notes are on the crystal's structure and ground state.", "The crystal lies 19 meV per atom above another structure of this formula, one from the Materials Project in space group I4/mmm.", "A non-collinear magnetic order, of which none was calculated, is likely to be lower.", "In its magnetic order, a distortion strains the crystal by up to 2.4% and shifts atoms by up to 0.09 Å, which is averaged out in the structure that is given."]}, "run_times": {"this_property": ["r²SCAN relaxation in a fixed cell, 6 runs (8 atoms, 756 k-points, spin-polarised): from 18 s (2 steps) to 37 s (4 steps) on 16 vCPUs (AMD EPYC), summing to 2.9 min.", "r²SCAN finite-difference Γ-point phonons with their ground state, 3 runs (8 atoms, 756 k-points, spin-polarised): 7.3 to 8.0 min each on 16 vCPUs (AMD EPYC), summing to 22 min.", "Together these used 6.8 vCPU-hours."]}}